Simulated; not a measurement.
{"formula": "Hg2CdTe2Se", "space_group": "Cmc2_1", "property": "surface energy and work function", "of": {"face": "(1 1 0)", "terminations": ["HgTeSe, with Cd at 0.10 Å beneath it as cut", "HgTe, with HgTe at 0.13 Å beneath it as cut"]}, "method": {"name": "r²SCAN+rVV10 on a slab", "program": "dft", "known_error": "In our r²SCAN tests, work functions were 0.2 eV too low on average and up to 0.7 (37 faces of 16 crystals), and five elements' mean surface energies within 21% of measurement; compounds' are untested."}, "notes": ["The surface stress is rough: in our test on one face of a metal, it went from 0.8 to 1.9 N/m with the mesh and the thickness.", "The cut breaks 3.5 Hg–Te (2.82 Å), 1.7 Cd–Te (2.83 Å) and 1.7 Hg–Se (2.68 Å) bonds per nm², for the two new faces together.", "The slab's two sides differ, so its energy and stress are their means, and any pair of numbers is in the order of the terminations.", "The slab is bare and stoichiometric. A learned potential (PET-OMat) chose its cut and starting positions, from which r²SCAN+rVV10 relaxed it, with its middle held. A reconstruction may have been missed, and no other thickness was tried.", "The values leave out spin–orbit coupling."], "caution": "Some of these results are doubtful; see the notes after them.", "structure": {"cell": {"a": 13.534, "b": 7.8, "c": 7.412}, "sites": [["Hg", "8b", 0.162, 0.1741, 0], ["Cd", "4a", 0, 0.3512, 0.4734], ["Te", "8b", 0.1625, 0.1696, 0.6183], ["Se", "4a", 0, 0.3384, 0.1166]], "relaxed_in": "r²SCAN+rVV10", "starting_structure": "a calculated one from the Alexandria database", "slab": {"atoms": 24, "thickness_A": 13.5, "surface_cell": {"a": 7.41, "b": 7.81, "gamma": 90.0}}}, "values": {"mean_surface_energy_J_per_m2": 0.26, "work_function_eV": null, "mean_tensile_surface_stress_averaged_over_directions_N_per_m": 0.3, "outer_atoms_move_out_from_slab_middle_A": [{"Te": 0.23, "Hg": -0.56, "Se": 0.11}, {"Te": 0.2, "Hg": -0.61}]}, "ground_state": {"method": "r²SCAN+rVV10", "program": "dft", "energy_above_hull_meV_per_atom": 36, "magnetic_order": "none"}, "notes_on_the_results": {"notes": ["The crystal has next to no gap, but the slab has one of 0.98 eV, and its Fermi level is taken at the middle of that. So its levels are unreliable, and aren't given as values.", "The atoms of so soft a crystal can stay where the learned potential left them, with forces under the limit, so the outer atoms' moves are unsure.", "Another cut of this face gives 0.31 J/m².", "The remaining notes are on the crystal's structure and ground state.", "The ground state's bands, in r²SCAN+rVV10, touch or overlap only slightly, and that functional can close a real gap."]}, "run_times": {"this_property": ["The learned potential PET-OMat, first guess at the structure, which DFT may not use (12 atoms): 9 s on 4 vCPUs (AMD EPYC).", "The learned potential PET-OMat, screening and relaxations of candidate slabs, 3 runs (at most 112 atoms): from 80 s (1 face) to 5.0 min (12 faces) on 16 vCPUs (AMD EPYC), summing to 8.0 min.", "r²SCAN+rVV10 relaxation in a fixed cell, 5 runs (cell with vacuum): from 50 s (24 atoms, 25 k-points, 4 steps) to 7.2 min (48 atoms, 15 k-points, 10 steps) on 16 vCPUs, summing to 16 min.", "r²SCAN+rVV10 single point, 6 runs: from 44 s (24 atoms, 56 k-points, cell with vacuum) to 3.3 min (48 atoms, 28 k-points, cell with vacuum) on 16 vCPUs (AMD EPYC), summing to 11 min.", "r²SCAN+rVV10 single point, 2 runs: 2.0 min (12 atoms, 560 k-points) and 8.2 min (24 atoms, 56 k-points, cell with vacuum) on 4 vCPUs.", "r²SCAN+rVV10 single point with band energies (24 atoms, 56 k-points, bands at 16 k-points, cell with vacuum): 4.1 min on 4 vCPUs (Intel Xeon 6975P-C).", "r²SCAN+rVV10 single point with band energies, 2 runs (24 atoms, 56 k-points, cell with vacuum): 1.7 min (bands at 16 k-points) and 1.9 min (bands at 20 k-points) on 16 vCPUs (AMD EPYC).", "Together these used 11 vCPU-hours.", "These runs were for 5 cuts of its faces together."]}}